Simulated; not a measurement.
{"material": "amorphous SiO₂/largely crystalline HfO₂ with an oxide layer of 50% Ce and 50% Gd", "family": "dipole layers between amorphous silica and largely crystalline hafnia", "design": {"dopant": "Ce", "codopant": "Gd", "share": 50}, "added_cations_1e14_per_cm2": {"Ce": 3.63, "Gd": 3.63}, "method": "Learned potentials made this structure. NEP89 quenched the two films, and PET-MAD relaxed them, and then, with every mass set to 25 u, melted the middle of the stack at 5000 K, held it at 3200 K for 4.5 ps, cooled it to 1400 K in 9 ps and then to 100 K, and relaxed it. r²SCAN in VASP at 420 eV (PAW, Γ point, dipole correction) then relaxed it for up to 12 steps, towards 0.12 eV/Å. Atoms tagged 0 stayed where the potentials put them, and those tagged 2 moved as one body. A threshold shift is the vacuum step of a blank, which is the same stack with a layer of HfO₂, less this stack's. The learned potential is poor for open 4f shells, so it melted Y in place of Gd, and only the DFT relaxation tells the two apart. There Gd is trivalent, with its 4f electrons held in the core, so their levels are left out of the gap. Our DFT code has no PAW file of Eu, Gd or Yb with 4f in the core, so VASP calculated these cells. The undoped ones are our DFT code's.", "check_against_measurements": "This method missed its check: for six elements, differences between mean shifts were 0.32 V off, where 0.25 was allowed and predicting no change gives 0.44. That supports a large change's direction, and not its size. The other quantities are unchecked. No measured shift was compared for Ce. Measured with Gd alone, in other stacks: about −0.35 V from a cap of unknown dose, though +0.11 V without the gate's silicon overlayer (Caraveo-Frescas et al., Applied Physics Letters, 2012).", "limits": "There is no silicon channel, gate metal or fixed charge, and the layer was put at the interface by hand. The potentials have no explicit long-range electrostatics. PET-MAD's energies favour large dipoles more than r²SCAN's do, so it probably exaggerates differences between layers. The slab's free faces can set its gap. The melt's height is fixed by an assumed volume for each oxide, which the added thickness mostly repeats.", "note": "This is one small glass. Its step scatters from glass to glass by 0.6 to 1.2 V, depending on the layer, so only the mean of many is a prediction. A state's shares are of its weight inside VASP's PAW spheres, and another division would give other shares.", "zero_of_the_shifts": "The blank only adds HfO₂ to HfO₂, which should shift nothing, yet its vacuum step lies 0.26 ± 0.05 V from that of the stack with no layer, for an unknown cause. So the zero of these shifts is unsure by about that much, and those from the blank were mostly more negative than the measured ones.", "threshold_shift_of_all_cells_V": {"mean": -0.372, "standard_error": 0.061, "cells": 125, "mean_from_the_stack_with_no_layer": -0.116}, "r2SCAN": {"vacuum_step_hafnia_less_silica_eV": -1.237, "slab_gap_eV": 1.126, "highest_filled_state_shares": {"O": 0.89, "Si": 0.0, "Hf": 0.05, "Ce": 0.03, "Gd": 0.03}, "lowest_empty_state_shares": {"O": 0.01, "Si": 0.0, "Hf": 0.0, "Ce": 0.99, "Gd": 0.0}, "threshold_shift_V": 0.286, "largest_force_left_eV_per_angstrom": 0.326, "dopants": {"Ce": {"effective_coordination_number": 5.14, "oxygen_bond_angstrom": 2.254, "share_of_its_oxygens_on_Si": 0.35, "share_of_its_oxygens_on_Hf": 0.5}, "Gd": {"effective_coordination_number": 4.97, "oxygen_bond_angstrom": 2.285, "share_of_its_oxygens_on_Si": 0.45, "share_of_its_oxygens_on_Hf": 0.5}}, "Si_O_Si_bridges": 43, "oxygens_on_one_Si": 11, "O_O_bonds": 0}, "structure_from_the_learned_potentials": {"cell_angstrom": [10.5, 10.5, 29.0], "elements": "O O O O Si O O Si O O O Si O O Si O O Si O O O O O O O O O O Si O Si O Si O O Si O Si O O O O Si O Si O O Si O O Si Si Si O O Si O O O O O Si Si O Si Si O Si Si Si O O O O O O O O O O Hf Hf Hf Hf Hf O Hf O O Hf Hf O O O O O O O O Hf O O O Hf Hf O Hf O O Hf Hf O Hf O O Hf O O O O O O Hf O O Hf Hf Hf O O Hf Hf Hf O Hf O O O O O O O O O Ce O Gd Gd O O Gd O O O O O Ce O O Ce O O Gd Ce O O", "tags": "0100001010110000100011001011011001110111011010101010100011111110001101102121212122212111221212222211221212211112222121111221121121112222111112211111111111111111111111", "positions_angstrom": [[1.927, 1.31, 7.424], [7.857, 8.939, 13.078], [3.949, 4.829, 5.653], [0.362, 1.265, 5.303], [1.901, 1.433, 5.791], [4.692, 8.739, 5.169], [6.5, 9.445, 10.965], [2.369, 4.428, 5.783], [0.748, 1.696, 14.193], [0.579, 6.617, 7.227], [6.523, 7.361, 14.625], [6.605, 7.84, 13.092], [9.398, 4.539, 7.004], [5.057, 4.369, 7.853], [8.849, 8.543, 5.848], [2.846, 0.21, 5.277], [9.261, 10.043, 16.624], [0.757, 1.27, 8.54], [10.086, 7.746, 5.127], [2.122, 8.178, 5.648], [8.989, 10.367, 11.085], [8.918, 5.437, 11.501], [7.41, 8.107, 5.216], [7.438, 3.297, 8.229], [5.608, 2.57, 9.947], [5.612, 6.641, 6.462], [4.807, 8.375, 9.686], [2.442, 0.692, 16.37], [5.364, 5.053, 6.422], [1.713, 2.194, 11.801], [7.173, 1.786, 13.942], [6.166, 9.104, 7.287], [8.04, 3.655, 6.752], [2.074, 4.496, 10.553], [10.147, 5.799, 9.127], [9.303, 7.358, 8.827], [9.86, 1.13, 7.736], [1.769, 2.669, 13.355], [3.196, 2.088, 9.668], [0.714, 2.668, 9.373], [2.357, 2.89, 5.229], [10.187, 8.264, 9.854], [7.546, 5.97, 10.791], [6.804, 4.389, 5.941], [2.005, 2.891, 10.376], [1.598, 4.3, 7.238], [4.405, 0.318, 11.2], [5.981, 8.136, 5.979], [6.943, 0.94, 12.574], [1.528, 5.65, 5.028], [4.599, 1.295, 9.923], [9.491, 1.085, 6.149], [6.113, 3.792, 9.034], [8.904, 10.156, 5.697], [3.611, 9.394, 7.475], [0.962, 7.053, 5.709], [6.148, 1.648, 15.273], [0.727, 9.451, 12.005], [7.915, 6.994, 9.556], [0.798, 0.077, 9.622], [6.55, 4.91, 10.108], [7.599, 10.11, 11.905], [4.782, 9.183, 11.207], [8.875, 8.168, 7.423], [4.966, 9.235, 8.366], [0.256, 5.11, 7.742], [5.168, 8.625, 12.856], [2.044, 8.597, 12.498], [3.306, 9.262, 5.875], [10.404, 9.699, 10.643], [5.12, 0.34, 8.748], [8.444, 2.309, 5.928], [2.542, 6.666, 23.91], [2.553, 0.357, 20.204], [2.537, 1.417, 23.913], [6.141, 9.215, 16.603], [6.039, 9.106, 23.969], [9.388, 2.747, 19.758], [4.286, 1.456, 21.959], [4.435, 5.567, 18.361], [9.54, 5.295, 22.438], [4.29, 2.71, 23.543], [0.791, 7.958, 23.54], [7.884, 1.145, 16.583], [7.788, 7.959, 23.54], [9.479, 8.061, 20.239], [0.676, 6.84, 19.849], [3.944, 8.513, 18.872], [7.789, 1.459, 21.958], [0.79, 2.708, 23.541], [0.772, 1.776, 19.81], [2.54, 9.107, 23.972], [10.027, 5.051, 15.866], [0.791, 4.18, 22.152], [0.786, 1.458, 21.957], [2.54, 3.858, 23.97], [9.538, 6.663, 23.911], [7.787, 6.708, 21.956], [1.01, 5.786, 18.113], [2.508, 9.882, 18.113], [6.038, 6.665, 23.91], [9.54, 3.854, 23.964], [2.611, 4.228, 16.458], [2.542, 0.045, 22.444], [9.664, 9.49, 18.732], [6.039, 1.416, 23.913], [6.039, 5.295, 22.439], [9.512, 0.303, 20.327], [5.995, 2.857, 20.233], [7.931, 6.804, 19.716], [4.22, 1.706, 19.858], [7.789, 9.432, 22.152], [6.04, 0.045, 22.443], [9.54, 9.103, 23.964], [6.04, 3.857, 23.967], [7.69, 1.629, 19.872], [4.287, 6.706, 21.953], [6.258, 7.98, 19.718], [1.044, 8.529, 18.87], [2.594, 2.946, 20.066], [6.091, 5.536, 20.336], [4.289, 4.18, 22.153], [4.289, 7.957, 23.54], [9.309, 2.501, 16.58], [8.515, 7.846, 17.98], [7.79, 2.71, 23.541], [5.798, 9.558, 18.536], [5.996, 4.185, 18.727], [4.29, 9.43, 22.154], [10.468, 8.104, 15.224], [2.597, 4.366, 18.449], [4.462, 6.861, 19.859], [9.541, 0.045, 22.441], [0.793, 9.431, 22.154], [2.54, 5.294, 22.44], [7.789, 4.181, 22.151], [2.449, 8.652, 16.505], [4.334, 3.05, 18.154], [5.935, 0.292, 20.307], [9.596, 5.516, 20.179], [7.693, 0.105, 18.467], [9.54, 1.413, 23.913], [0.788, 6.706, 21.956], [7.612, 5.34, 18.241], [0.876, 10.072, 15.282], [0.673, 0.42, 18.314], [8.257, 8.179, 15.855], [4.316, 8.397, 15.121], [4.347, 0.465, 18.191], [6.728, 6.713, 11.963], [9.626, 3.255, 14.544], [0.914, 4.137, 13.36], [8.481, 1.031, 14.622], [3.197, 8.593, 11.415], [2.52, 9.271, 13.901], [1.445, 7.081, 12.734], [0.541, 5.586, 11.555], [7.64, 3.292, 13.71], [3.226, 2.705, 13.972], [9.588, 4.204, 17.951], [2.56, 5.879, 20.23], [0.935, 3.145, 18.297], [3.819, 2.335, 15.962], [1.48, 6.194, 15.635], [3.309, 6.55, 15.014], [7.202, 2.608, 18.013]]}, "structure_after_r2SCAN": {"cell_angstrom": [10.5, 10.5, 29.0], "elements": "O O O O Si O O Si O O O Si O O Si O O Si O O O O O O O O O O Si O Si O Si O O Si O Si O O O O Si O Si O O Si O O Si Si Si O O Si O O O O O Si Si O Si Si O Si Si Si O O O O O O O O O O Hf Hf Hf Hf Hf O Hf O O Hf Hf O O O O O O O O Hf O O O Hf Hf O Hf O O Hf Hf O Hf O O Hf O O O O O O Hf O O Hf Hf Hf O O Hf Hf Hf O Hf O O O O O O O O O Ce O Gd Gd O O Gd O O O O O Ce O O Ce O O Gd Ce O O", "tags": "0100001010110000100011001011011001110111011010101010100011111110001101102121212122212111221212222211221212211112222121111221121121112222111112211111111111111111111111", "positions_angstrom": [[1.927, 1.31, 7.424], [7.82, 9.024, 12.994], [3.949, 4.829, 5.653], [0.362, 1.265, 5.303], [1.901, 1.433, 5.791], [4.692, 8.739, 5.169], [6.443, 9.516, 10.885], [2.369, 4.428, 5.783], [0.733, 1.936, 14.108], [0.579, 6.617, 7.227], [6.485, 7.597, 14.652], [6.563, 7.927, 13.082], [9.398, 4.539, 7.004], [5.057, 4.369, 7.853], [8.849, 8.543, 5.848], [2.846, 0.21, 5.277], [9.365, 10.382, 16.522], [0.757, 1.27, 8.54], [10.086, 7.746, 5.127], [2.122, 8.178, 5.648], [8.944, 10.418, 10.994], [8.954, 5.518, 11.57], [7.41, 8.107, 5.216], [7.438, 3.297, 8.229], [5.612, 2.59, 9.95], [5.612, 6.641, 6.462], [4.758, 8.372, 9.682], [2.621, 0.915, 16.215], [5.364, 5.053, 6.422], [1.797, 2.274, 11.727], [7.148, 1.962, 13.785], [6.166, 9.104, 7.287], [8.04, 3.655, 6.752], [2.075, 4.58, 10.44], [10.116, 5.809, 9.118], [9.284, 7.372, 8.83], [9.86, 1.13, 7.736], [1.78, 2.847, 13.239], [3.208, 2.162, 9.575], [0.705, 2.688, 9.347], [2.357, 2.89, 5.229], [10.189, 8.274, 9.852], [7.56, 6.0, 10.841], [6.804, 4.389, 5.941], [2.024, 2.968, 10.293], [1.598, 4.3, 7.238], [4.338, 0.367, 11.159], [5.981, 8.136, 5.979], [6.899, 1.007, 12.492], [1.528, 5.65, 5.028], [4.584, 1.333, 9.88], [9.491, 1.085, 6.149], [6.126, 3.813, 9.042], [8.904, 10.156, 5.697], [3.611, 9.394, 7.475], [0.962, 7.053, 5.709], [6.142, 1.944, 15.127], [0.647, 9.508, 12.001], [7.918, 7.03, 9.606], [0.804, 0.082, 9.617], [6.602, 4.921, 10.125], [7.55, 10.182, 11.813], [4.724, 9.231, 11.166], [8.875, 8.168, 7.423], [4.966, 9.235, 8.366], [0.256, 5.11, 7.742], [5.135, 8.71, 12.788], [1.994, 8.711, 12.498], [3.306, 9.262, 5.875], [10.364, 9.732, 10.614], [5.119, 0.349, 8.734], [8.444, 2.309, 5.928], [2.642, 7.061, 23.748], [2.646, 0.728, 20.055], [2.638, 1.812, 23.751], [6.401, 9.794, 16.505], [6.14, 9.501, 23.807], [9.473, 3.108, 19.556], [4.387, 1.851, 21.797], [4.534, 5.933, 18.22], [9.641, 5.69, 22.277], [4.39, 3.105, 23.381], [0.891, 8.353, 23.379], [7.867, 1.399, 16.463], [7.889, 8.354, 23.379], [9.563, 8.428, 20.106], [0.761, 7.195, 19.712], [4.088, 8.874, 18.687], [7.889, 1.854, 21.796], [0.89, 3.103, 23.38], [0.863, 2.125, 19.651], [2.641, 9.502, 23.811], [10.085, 5.349, 15.686], [0.892, 4.575, 21.991], [0.886, 1.853, 21.795], [2.64, 4.253, 23.809], [9.639, 7.058, 23.749], [7.887, 7.104, 21.794], [1.08, 6.141, 17.972], [2.613, 10.218, 18.006], [6.138, 7.06, 23.749], [9.64, 4.249, 23.802], [2.691, 4.626, 16.347], [2.642, 0.44, 22.282], [9.773, 9.848, 18.627], [6.14, 1.812, 23.751], [6.14, 5.69, 22.278], [9.659, 0.691, 20.185], [6.093, 3.241, 20.108], [8.033, 7.145, 19.57], [4.307, 2.095, 19.725], [7.89, 9.827, 21.991], [6.14, 0.44, 22.281], [9.641, 9.498, 23.802], [6.141, 4.252, 23.806], [7.788, 2.018, 19.724], [4.388, 7.102, 21.792], [6.371, 8.334, 19.53], [1.162, 8.9, 18.808], [2.673, 3.312, 19.94], [6.182, 5.915, 20.181], [4.39, 4.575, 21.992], [4.39, 8.352, 23.379], [9.28, 2.81, 16.412], [8.66, 8.153, 17.861], [7.89, 3.105, 23.38], [5.916, 9.969, 18.447], [6.077, 4.538, 18.589], [4.39, 9.825, 21.992], [10.508, 8.426, 15.115], [2.677, 4.736, 18.332], [4.574, 7.228, 19.701], [9.642, 0.44, 22.279], [0.894, 9.826, 21.992], [2.64, 5.69, 22.279], [7.89, 4.576, 21.99], [2.431, 8.921, 16.452], [4.393, 3.429, 18.06], [6.037, 0.675, 20.16], [9.688, 5.887, 20.039], [7.848, 0.45, 18.399], [9.64, 1.808, 23.752], [0.889, 7.101, 21.794], [7.711, 5.647, 18.109], [0.886, 10.389, 15.233], [0.787, 0.759, 18.144], [8.318, 8.504, 15.739], [4.329, 8.806, 15.065], [4.442, 0.836, 18.083], [6.719, 6.745, 12.007], [9.571, 3.543, 14.347], [0.916, 4.292, 13.115], [8.458, 1.25, 14.51], [3.123, 8.662, 11.389], [2.496, 9.482, 13.828], [1.417, 7.191, 12.783], [0.59, 5.746, 11.428], [7.612, 3.443, 13.405], [3.219, 2.969, 13.877], [9.688, 4.535, 17.749], [2.659, 6.256, 20.074], [1.051, 3.479, 18.143], [3.921, 2.657, 15.864], [1.556, 6.556, 15.538], [3.417, 6.925, 14.934], [7.182, 2.883, 17.867]]}, "run_times": ["melt and quench of 2 cells with the learned potential PET-MAD, 64 runs (166 atoms): 2,301 to 6,951 s each on 4 vCPUs (AMD EPYC, Intel Xeon).", "r²SCAN relaxation in VASP, 128 runs (166 atoms): 1,410 to 22,341 s each on 16 vCPUs (AMD EPYC, Intel Xeon).", "HSE06 single point in VASP, 4 runs (166 atoms): 1,555 to 2,785 s each on 16 vCPUs (AMD EPYC, Intel Xeon)."]}